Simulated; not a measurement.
{"material": "amorphous InGaZnO₄", "defect": "interstitial Al", "method": "These results are calculated by density functional theory, in the hybrid HSE06 unless a key names another functional. The film is modelled by 6 periodic cells, with no surface, which were chosen from 8 for a low energy and a wide gap. First the learned potential PET-MAD-S 1.6 quenched them from the melt at about 60 K/ps, with springs to keep hot anions from pairing. r²SCAN then aged each by keeping whichever of over 100 local disturbances lowered it, and r²SCAN+rVV10 relaxed it to zero stress. Plain r²SCAN then relaxed its atoms once more. Each site is a random hollow of a cell. The film only relaxes about the defect, and isn't melted or annealed with it, so an impurity that was there during growth may be bonded otherwise. The search can move the defect by a bond or more, and to another place at each charge. Our plane-wave PAW DFT code relaxed each charge at fixed volume and spin, first in r²SCAN (500 eV) from distorted starts and from the neighbouring charges' structures, and then in HSE06 (450 eV) from the best of those, at the k-point (¼, ¼, ¼), with Γ too for the band edges. Spin–orbit coupling and zero-point motion are left out. Charged cells have Kumagai and Oba's correction, and vertical levels that of Gake et al., both in our own code, with the film's dielectric constants from perturbation theory in r²SCAN, at Γ in one to three of its cells.", "known_error": "In our tests, mostly on vacancies, H and main-group guests in oxides and nitrides, a site's thermodynamic level in HSE06 moved by 0.05 eV in VASP at the same structures (root mean square), by 0.2 in a cell four times as large, and by 0.2 with 60% more starts, which moved a mean of six sites by 0.1. Most hardly moved, and a few by 1 eV or more. Those starts moved HSE06's vertical levels by 0.4 eV, and formation energies in both HSE06 and r²SCAN by 0.2, apart from two sites in Si₃N₄. Where we compared them, HSE06's gaps of such cells lay from about 1.5 eV under measured ones (SiO₂ and AlN) to about 1 over (Nb₂O₅), so whether a level near an edge is in a real film's gap isn't settled.", "check_against_measurements": "In HSE06, eleven vertical levels in amorphous oxides were 0.9 eV from measured absorption, photoemission and detrapping energies (root mean square), which misses our bar of 0.6, though an absorption also has the attraction that these leave out. The error in a change was 1.2 eV, against 2.1 for predicting none. HSE06's thermodynamic levels in two silicate glasses failed against redox potentials in melts: under 80% of pairs were in order, and changes were worse than predicting none. A melt compensates each charge and these cells don't, and the errors follow the defect's charge, by about 1 eV for each unit.", "definitions": "A level is the Fermi level at which two relaxed charges are equal in energy, whatever barrier lies between them. A vertical level keeps the atoms of its first charge, and has no attraction between electron and hole. Each method's edges are its own highest filled and lowest empty levels of the same cell with nothing added. They can be tail states, and they and the film's own traps can lie on the miscoordinated atoms that a fast quench leaves. U is the level at which a charge gains an electron less that at which it loses one. It is given only at sites where every carrier is on or beside the defect, and the spin on the Al changes in both steps with no bond between anions made or broken, so its mean needn't be the difference of the mean levels. A carrier counts as spread if under about half of it lies in a sphere of 15 atoms' volume. So small a cell can't hold a shallow, hydrogen-like state. A state with no unpaired electron is spin-restricted. Each method has its own state of each charge, which is the lowest that it found, except that one with a spread carrier has to be 0.7 eV lower to count, and one with a carrier trapped elsewhere 0.5 eV. Charges that weren't tried can be lower, as the film itself can trap further carriers. A bond is any contact within 0.45 Å of the covalent radii's sum that no third atom bridges at over 80°. Formation energies have the Fermi level at the method's own valence edge, and exchange atoms with fcc Al. They leave out what the glass itself gained, where undoing the defect shows a gain. If the Al held all the change, its formal valence would be the charge. An atom's spin or share is that in its Voronoi cell.", "charges_tried": ["+3", "+2", "+1"], "site": "2 of 6", "place_angstrom": [7.03, 6.09, 9.12], "the_host_cells_atoms_by_number_of_bonds_in_r2scan": {"Ga": {"4": 6, "5": 8, "6": 1}, "In": {"5": 10, "6": 5}, "O": {"3": 24, "4": 36}, "Zn": {"4": 9, "5": 6}}, "structure_before_relaxing_made_from_the_r2scan_host": {"lattice_angstrom": [[10.762, 0.066, 0.097], [0.063, 10.805, 0.177], [0.095, 0.18, 10.939]], "positions_angstrom": {"Ga1": [2.59, 1.94, 9.95], "Ga2": [9.46, 5.18, 1.3], "Ga3": [8.39, 5.13, 3.94], "Ga4": [1.26, 4.55, 8.1], "Ga5": [6.29, 9.72, 11.12], "Ga6": [4.01, 0.73, 1.12], "Ga7": [6.74, 2.55, 2.58], "Ga8": [10.68, 6.8, 5.81], "Ga9": [8.2, 8.57, 4.91], "Ga10": [0.87, 7.82, 10.65], "Ga11": [3.27, 10.95, 4.59], "Ga12": [10.82, 9.31, 8.26], "Ga13": [5.03, 8.96, 6.16], "Ga14": [10.84, 10.17, 5.41], "Ga15": [7.65, 3.0, 7.92], "In16": [9.28, 6.02, 9.02], "In17": [0.11, 2.49, 3.29], "In18": [4.53, 4.32, 8.61], "In19": [1.58, 4.73, 0.12], "In20": [3.79, 6.86, 1.08], "In21": [5.02, 1.25, 7.4], "In22": [2.47, 7.81, 7.76], "In23": [6.45, 4.66, 0.59], "In24": [7.12, 6.26, 6.6], "In25": [5.58, 7.35, 9.18], "In26": [9.94, 1.98, 0.24], "In27": [10.5, 1.49, 8.12], "In28": [7.66, 9.73, 8.04], "In29": [9.11, 10.71, 2.88], "In30": [1.54, -0.77, 1.87], "O31": [0.79, 1.58, 9.8], "O32": [6.65, 2.2, 6.33], "O33": [8.01, 4.81, 7.81], "O34": [10.56, 5.55, 7.14], "O35": [3.7, 5.92, 4.23], "O36": [1.93, 3.27, 3.97], "O37": [2.5, 5.78, 7.56], "O38": [8.74, 2.41, 9.47], "O39": [5.19, 3.3, 3.35], "O40": [0.21, 6.23, 1.0], "O41": [3.24, 0.99, 2.78], "O42": [0.17, 4.73, 9.59], "O43": [0.91, 6.65, 4.17], "O44": [9.47, 10.35, 9.03], "O45": [1.7, 10.01, 4.28], "O46": [2.45, 6.85, 10.43], "O47": [6.78, 5.02, 4.88], "O48": [5.78, 6.3, 1.88], "O49": [5.98, 2.78, 8.81], "O50": [10.55, 3.63, 1.44], "O51": [3.52, 1.16, 5.84], "O52": [9.92, 0.97, 4.46], "O53": [4.34, 8.73, 8.19], "O54": [4.11, 3.74, 6.53], "O55": [4.89, 8.53, 10.82], "O56": [5.25, 6.01, 7.52], "O57": [10.02, 9.07, 4.0], "O58": [6.51, 7.97, 5.59], "O59": [0.98, 3.03, 7.03], "O60": [4.65, 9.75, 4.46], "O61": [8.87, 6.41, 2.65], "O62": [7.66, 8.47, 0.38], "O63": [3.41, 2.37, 0.53], "O64": [7.3, 1.08, 3.52], "O65": [8.87, 6.82, 5.34], "O66": [8.54, 0.46, 0.73], "O67": [9.07, 2.29, 6.86], "O68": [7.85, 4.05, 2.41], "O69": [2.81, 10.54, 0.41], "O70": [7.53, 7.61, 8.38], "O71": [5.66, 10.69, 1.51], "O72": [9.84, 4.11, 4.41], "O73": [6.04, 10.35, 6.89], "O74": [6.3, 2.59, 0.79], "O75": [10.92, 0.94, 1.97], "O76": [0.5, 8.24, 6.59], "O77": [1.64, 9.1, 9.21], "O78": [10.29, 7.79, 9.43], "O79": [2.63, 3.78, 9.35], "O80": [3.59, 0.92, 8.82], "O81": [8.37, 5.52, 10.86], "O82": [0.57, 10.71, 7.01], "O83": [2.87, 4.91, 1.76], "O84": [3.44, 7.96, 5.93], "O85": [5.09, 5.59, 10.27], "O86": [6.61, 10.75, 9.64], "O87": [8.71, 9.92, 6.14], "O88": [10.83, 8.96, 1.07], "O89": [7.55, 9.1, 3.23], "O90": [2.63, 8.15, 2.28], "Zn91": [9.31, 9.74, 10.92], "Zn92": [3.38, 3.04, 2.48], "Zn93": [2.5, 2.79, 5.85], "Zn94": [7.36, 7.53, 2.01], "Zn95": [2.01, 5.19, 3.55], "Zn96": [7.1, 1.61, 10.35], "Zn97": [2.75, 7.88, 4.16], "Zn98": [6.07, 10.35, 3.41], "Zn99": [5.56, 3.35, 5.28], "Zn100": [5.35, 5.39, 3.52], "Zn101": [10.04, 3.86, 6.28], "Zn102": [10.63, 7.55, 2.73], "Zn103": [8.13, 1.13, 5.47], "Zn104": [3.49, 9.87, 9.66], "Zn105": [3.84, 5.79, 6.11], "Al106": [7.03, 6.09, 9.12]}}, "gap_in_hse06_ev": 2.61, "gap_in_r2scan_ev": 1.39, "levels": [{"charges": "+3/+2", "above_valence_edge_in_hse06_ev": null, "below_conduction_edge_in_hse06_ev": null, "notes_on_hse06": ["Here there is no value, as a carrier is spread over the cell at charge +2."]}, {"charges": "+2/+1", "above_valence_edge_in_hse06_ev": null, "below_conduction_edge_in_hse06_ev": null, "notes_on_hse06": ["Here there is no value, as a carrier is spread over the cell at charge +2 and +1."]}], "states_in_hse06": [{"charge": "+3", "unpaired_electrons": 0, "lowest_of_the_charges_tried_at_fermi_levels": "throughout the gap", "formation_energy_in_r2scan_ev": -8.46, "correction_included_in_hse06_ev": 1.49, "bonds_of_the_added_Al": "O at 1.80, O at 1.82, O at 1.84, O at 1.96, O at 2.04 Å", "unpaired_electrons_tried_in_either_method": [0], "starts": {"HSE06": 1, "r²SCAN": 6}, "largest_force_ev_per_angstrom": 0.012, "relaxed_positions_of_atoms_that_moved_over_0.15_angstrom": {"Ga1": [2.55, 2.02, 9.72], "Ga2": [9.42, 5.06, 1.48], "Ga3": [8.4, 5.19, 4.09], "Ga10": [0.68, 7.58, 10.8], "Ga11": [3.29, 10.96, 4.36], "Ga12": [10.74, 9.07, 8.23], "Ga13": [5.04, 8.98, 5.86], "In16": [9.28, 5.79, 9.1], "In18": [4.69, 4.33, 8.67], "In21": [5.29, 1.11, 7.76], "In22": [2.56, 10.4, 7.25], "In24": [6.99, 6.3, 6.73], "In25": [2.73, 7.42, 8.19], "In27": [10.35, 1.42, 8.12], "In28": [7.57, 9.61, 7.98], "In30": [1.43, -0.92, 1.81], "O32": [6.64, 2.09, 6.46], "O33": [7.74, 4.84, 8.02], "O34": [10.36, 5.42, 7.21], "O35": [3.7, 6.16, 4.36], "O37": [2.13, 5.83, 7.16], "O39": [5.23, 3.43, 3.45], "O40": [0.22, 6.09, 1.14], "O41": [3.46, 1.19, 2.73], "O44": [9.45, 10.22, 8.91], "O47": [6.78, 5.0, 5.03], "O51": [3.35, 0.99, 5.8], "O53": [4.37, 8.54, 8.59], "O55": [5.12, 8.31, 10.88], "O56": [5.0, 6.17, 7.64], "O60": [4.64, 9.74, 4.21], "O63": [3.3, 2.33, 0.33], "O69": [2.85, 10.38, 0.51], "O70": [7.15, 7.62, 8.52], "O71": [5.68, 10.79, 1.29], "O73": [5.84, 10.21, 6.94], "O74": [6.27, 2.74, 0.85], "O76": [0.16, 8.36, 6.43], "O77": [1.73, 9.18, 8.79], "O78": [10.37, 7.59, 9.37], "O79": [2.71, 3.87, 9.2], "O80": [3.43, 0.77, 8.64], "O84": [3.23, 8.6, 6.2], "O85": [5.22, 5.76, 10.17], "O87": [8.55, 9.92, 6.09], "O90": [2.52, 8.04, 2.34], "Zn92": [3.48, 3.14, 2.54], "Zn96": [7.15, 1.65, 10.51], "Zn97": [2.59, 7.96, 4.33], "Zn98": [6.07, 10.43, 3.19], "Zn100": [5.39, 5.51, 3.68], "Zn101": [10.17, 3.75, 6.17], "Zn102": [10.6, 7.44, 2.87], "Zn104": [3.54, 9.59, 9.98], "Zn105": [3.78, 5.58, 6.14], "Al106": [5.51, 7.32, 9.24]}}, {"charge": "+2", "unpaired_electrons": 1, "carriers": "some spread over the cell", "bonds_of_the_added_Al": "O at 1.80, O at 1.82, O at 1.84, O at 1.95, O at 2.04 Å", "atoms_with_most_spin": [{"atom": "In19", "spin": 0.03, "from_the_added_atom_angstrom": 4.9, "bonds": "O at 2.08, O at 2.10, O at 2.23, O at 2.32, O at 2.37, O at 2.40 Å"}], "other_minima": [{"uncorrected_energy_over_this_in_hse06_ev": 0.15, "unpaired_electrons": 1}], "unpaired_electrons_tried_in_either_method": [1], "starts": {"HSE06": 3, "r²SCAN": 15}, "largest_force_ev_per_angstrom": 0.009, "relaxed_positions_of_atoms_that_moved_over_0.15_angstrom": {"Ga1": [2.56, 2.02, 9.72], "Ga2": [9.42, 5.06, 1.48], "Ga3": [8.4, 5.2, 4.09], "Ga10": [0.68, 7.58, 10.79], "Ga11": [3.29, 10.97, 4.35], "Ga12": [10.74, 9.08, 8.23], "Ga13": [5.04, 8.98, 5.86], "In16": [9.27, 5.8, 9.1], "In18": [4.69, 4.33, 8.67], "In21": [5.28, 1.12, 7.75], "In22": [2.56, 10.4, 7.25], "In24": [6.98, 6.3, 6.73], "In25": [2.73, 7.42, 8.19], "In27": [10.35, 1.42, 8.12], "In28": [7.57, 9.61, 7.98], "In30": [1.43, -0.91, 1.8], "O32": [6.64, 2.09, 6.46], "O33": [7.73, 4.84, 8.02], "O34": [10.35, 5.42, 7.2], "O35": [3.71, 6.17, 4.36], "O37": [2.12, 5.84, 7.15], "O39": [5.23, 3.44, 3.45], "O40": [0.22, 6.1, 1.13], "O41": [3.47, 1.19, 2.72], "O44": [9.45, 10.22, 8.91], "O47": [6.79, 5.0, 5.03], "O51": [3.36, 0.99, 5.8], "O53": [4.37, 8.55, 8.59], "O55": [5.13, 8.32, 10.87], "O56": [4.99, 6.17, 7.64], "O60": [4.64, 9.74, 4.21], "O63": [3.32, 2.34, 0.32], "O69": [2.86, 10.39, 0.5], "O70": [7.16, 7.62, 8.52], "O71": [5.68, 10.79, 1.29], "O73": [5.84, 10.21, 6.93], "O74": [6.27, 2.74, 0.85], "O76": [0.16, 8.36, 6.43], "O77": [1.73, 9.18, 8.8], "O78": [10.37, 7.59, 9.37], "O79": [2.7, 3.87, 9.2], "O80": [3.43, 0.77, 8.64], "O84": [3.23, 8.59, 6.2], "O85": [5.22, 5.76, 10.17], "O87": [8.55, 9.92, 6.09], "O90": [2.51, 8.04, 2.34], "Zn92": [3.48, 3.15, 2.54], "Zn96": [7.15, 1.65, 10.5], "Zn97": [2.59, 7.96, 4.33], "Zn98": [6.08, 10.43, 3.19], "Zn100": [5.39, 5.52, 3.68], "Zn101": [10.17, 3.75, 6.17], "Zn102": [10.61, 7.45, 2.86], "Zn104": [3.55, 9.61, 9.96], "Zn105": [3.77, 5.58, 6.14], "Al106": [5.51, 7.32, 9.24]}}, {"charge": "+1", "unpaired_electrons": 0, "carriers": "some spread over the cell", "bonds_of_the_added_Al": "O at 1.80, O at 1.82, O at 1.84, O at 1.95, O at 2.04 Å", "other_minima": [{"uncorrected_energy_over_this_in_hse06_ev": 0.16, "unpaired_electrons": 0}], "unpaired_electrons_tried_in_either_method": [0, 2], "starts": {"HSE06": 2, "r²SCAN": 31}, "largest_force_ev_per_angstrom": 0.008, "relaxed_positions_of_atoms_that_moved_over_0.15_angstrom": {"Ga1": [2.56, 2.03, 9.72], "Ga2": [9.42, 5.07, 1.48], "Ga3": [8.4, 5.2, 4.09], "Ga10": [0.68, 7.58, 10.78], "Ga11": [3.29, 10.98, 4.35], "Ga12": [10.74, 9.08, 8.23], "Ga13": [5.03, 8.98, 5.87], "In16": [9.26, 5.8, 9.1], "In18": [4.7, 4.33, 8.68], "In21": [5.28, 1.12, 7.75], "In22": [2.56, 10.4, 7.24], "In24": [6.98, 6.3, 6.73], "In25": [2.73, 7.42, 8.2], "In27": [10.35, 1.42, 8.12], "In28": [7.57, 9.61, 7.98], "In30": [1.43, -0.91, 1.8], "O32": [6.63, 2.09, 6.46], "O33": [7.72, 4.84, 8.02], "O34": [10.35, 5.42, 7.2], "O35": [3.71, 6.18, 4.37], "O37": [2.1, 5.85, 7.14], "O39": [5.24, 3.45, 3.45], "O40": [0.22, 6.1, 1.13], "O41": [3.48, 1.2, 2.72], "O44": [9.45, 10.23, 8.91], "O47": [6.79, 5.0, 5.03], "O51": [3.37, 1.0, 5.8], "O53": [4.37, 8.55, 8.58], "O55": [5.13, 8.32, 10.87], "O56": [4.99, 6.18, 7.65], "O60": [4.64, 9.74, 4.21], "O63": [3.34, 2.34, 0.31], "O69": [2.87, 10.39, 0.5], "O70": [7.16, 7.62, 8.52], "O71": [5.69, 10.78, 1.29], "O73": [5.84, 10.21, 6.93], "O74": [6.27, 2.74, 0.85], "O76": [0.16, 8.36, 6.42], "O77": [1.73, 9.18, 8.8], "O78": [10.36, 7.59, 9.36], "O79": [2.7, 3.88, 9.19], "O80": [3.43, 0.77, 8.64], "O84": [3.22, 8.59, 6.2], "O85": [5.22, 5.77, 10.17], "O87": [8.55, 9.92, 6.08], "O88": [10.8, 8.92, 0.93], "O90": [2.51, 8.05, 2.34], "Zn92": [3.48, 3.15, 2.54], "Zn96": [7.15, 1.65, 10.5], "Zn97": [2.58, 7.97, 4.33], "Zn98": [6.08, 10.43, 3.2], "Zn100": [5.39, 5.53, 3.68], "Zn101": [10.17, 3.74, 6.17], "Zn102": [10.62, 7.46, 2.85], "Zn104": [3.55, 9.62, 9.95], "Zn105": [3.77, 5.58, 6.14], "Al106": [5.51, 7.32, 9.24]}}]}